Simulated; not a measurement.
{"material": "amorphous HfSiO₄", "defect": "Zr in place of Hf", "method": "These results are calculated by density functional theory, in the hybrid HSE06 unless a key names another functional. The film is modelled by 6 periodic cells, with no surface, which were chosen from 8 for a low energy, a wide gap and few dangling bonds. First the learned potential PET-MAD-S 1.6 quenched them from the melt at about 70 K/ps, with springs to keep hot anions from pairing. r²SCAN then aged each by keeping whichever of over 100 local disturbances lowered it, and r²SCAN+rVV10 relaxed it to zero stress. Plain r²SCAN then relaxed its atoms once more. Each site is a random Hf atom of a cell. The film only relaxes about the defect, and isn't melted or annealed with it, so an impurity that was there during growth may be bonded otherwise. Our plane-wave PAW DFT code relaxed each charge at fixed volume and spin, first in r²SCAN (500 eV) from distorted starts and from the neighbouring charges' structures, and then in HSE06 (450 eV) from the best of those, at Γ. Spin–orbit coupling and zero-point motion are left out. Charged cells have Kumagai and Oba's correction, and vertical levels that of Gake et al., both in our own code, with the film's dielectric constants from perturbation theory in r²SCAN, at Γ in one to three of its cells.", "known_error": "In our tests, mostly on vacancies, H and main-group guests in oxides and nitrides, a site's thermodynamic level in HSE06 moved by 0.05 eV in VASP at the same structures (root mean square), by 0.2 in a cell four times as large, and by 0.2 with 60% more starts, which moved a mean of six sites by 0.1. Most hardly moved, and a few by 1 eV or more. Those starts moved HSE06's vertical levels by 0.4 eV, and formation energies in both HSE06 and r²SCAN by 0.2, apart from two sites in Si₃N₄. Where we compared them, HSE06's gaps of such cells lay from about 1.5 eV under measured ones (SiO₂ and AlN) to about 1 over (Nb₂O₅), so whether a level near an edge is in a real film's gap isn't settled.", "check_against_measurements": "In HSE06, eleven vertical levels in amorphous oxides were 0.9 eV from measured absorption, photoemission and detrapping energies (root mean square), which misses our bar of 0.6, though an absorption also has the attraction that these leave out. The error in a change was 1.2 eV, against 2.1 for predicting none. HSE06's thermodynamic levels in two silicate glasses failed against redox potentials in melts: under 80% of pairs were in order, and changes were worse than predicting none. A melt compensates each charge and these cells don't, and the errors follow the defect's charge, by about 1 eV for each unit.", "definitions": "A level is the Fermi level at which two relaxed charges are equal in energy, whatever barrier lies between them. A vertical level keeps the atoms of its first charge, and has no attraction between electron and hole. Each method's edges are its own highest filled and lowest empty levels of the same cell with nothing added. They can be tail states, and they and the film's own traps can lie on the miscoordinated atoms that a fast quench leaves. U is the level at which a charge gains an electron less that at which it loses one. It is given only at sites where every carrier is on or beside the defect, and the spin on the Zr changes in both steps with no bond between anions made or broken, so its mean needn't be the difference of the mean levels. A carrier counts as spread if under about half of it lies in a sphere of 15 atoms' volume. So small a cell can't hold a shallow, hydrogen-like state. A state with no unpaired electron is spin-restricted. Each method has its own state of each charge, which is the lowest that it found, except that one with a spread carrier has to be 0.7 eV lower to count, and one with a carrier trapped elsewhere 0.5 eV. Charges that weren't tried can be lower, as the film itself can trap further carriers. A bond is any contact within 0.45 Å of the covalent radii's sum that no third atom bridges at over 80°. Formation energies have the Fermi level at the method's own valence edge, and exchange atoms with ω-Zr and hcp Hf. They leave out what the glass itself gained, where undoing the defect shows a gain. If the Zr held all the change, its formal valence would be the charge plus 4. An atom's spin or share is that in its Voronoi cell.", "charges_tried": ["+1", "0", "−1"], "site": "6 of 6", "place_angstrom": [9.31, 4.44, 9.1], "bonds_of_the_Hf_that_was_there_in_r2scan": "O at 1.95, O at 1.98, O at 2.07, O at 2.10, O at 2.30, O at 2.67 Å", "the_host_cells_atoms_by_number_of_bonds_in_r2scan": {"Hf": {"5": 3, "6": 12, "7": 3}, "O": {"2": 36, "3": 36}, "Si": {"4": 18}}, "structure_before_relaxing_made_from_the_r2scan_host": {"lattice_angstrom": [[11.503, -0.005, 0.246], [-0.005, 11.708, -0.087], [0.246, -0.087, 11.244]], "positions_angstrom": {"Hf1": [4.73, 9.12, 5.4], "Hf2": [11.22, 11.03, 1.56], "Hf3": [3.26, 10.63, 8.06], "Hf4": [6.1, 2.56, 10.02], "Hf5": [11.15, 4.14, 5.41], "Hf6": [0.31, 0.24, 9.45], "Hf7": [7.0, 9.18, 3.42], "Hf8": [7.96, 3.81, 1.02], "Hf9": [5.01, 0.48, 4.88], "Hf10": [8.44, 10.36, 5.98], "Hf11": [10.75, 2.57, 1.66], "Hf12": [3.76, 6.9, 3.51], "Hf13": [0.2, 5.58, 2.58], "Hf14": [6.19, 4.19, 4.73], "Hf15": [1.15, 3.53, 7.86], "Hf16": [8.78, 1.14, 3.91], "Hf17": [2.84, 3.65, 4.81], "O18": [5.08, 11.12, 8.54], "O19": [7.39, 2.62, 5.31], "O20": [8.07, 10.08, 10.47], "O21": [9.92, 3.2, 11.4], "O22": [4.56, 1.51, 2.3], "O23": [4.51, 2.45, 4.93], "O24": [8.38, 10.76, 4.04], "O25": [1.13, 10.72, 4.95], "O26": [1.14, 11.14, 7.56], "O27": [5.47, 7.88, 3.83], "O28": [8.85, 7.53, 6.06], "O29": [4.18, 7.17, 1.52], "O30": [2.45, 2.82, 10.64], "O31": [10.13, 10.99, 9.15], "O32": [10.37, 10.15, 6.42], "O33": [10.85, 6.95, 7.58], "O34": [1.98, 6.53, 2.33], "O35": [0.61, 4.25, 0.92], "O36": [5.68, 4.45, 6.58], "O37": [0.27, 2.0, 8.65], "O38": [9.81, 2.66, 5.28], "O39": [4.0, 8.75, 7.37], "O40": [4.64, 1.43, 10.72], "O41": [2.02, 6.72, 7.61], "O42": [6.63, 2.12, 0.71], "O43": [2.31, 2.56, 3.18], "O44": [0.53, 8.11, 9.31], "O45": [8.84, 2.58, 2.45], "O46": [6.76, 9.24, 5.72], "O47": [8.51, 5.93, 8.13], "O48": [2.34, 0.88, 1.07], "O49": [6.34, 3.58, 2.67], "O50": [1.36, 5.11, 4.4], "O51": [9.48, 10.23, 1.32], "O52": [10.56, 0.79, 2.93], "O53": [6.78, 1.02, 3.3], "O54": [6.97, 9.44, 1.51], "O55": [10.72, 6.71, 1.57], "O56": [3.85, 10.98, 6.02], "O57": [3.78, 7.14, 5.62], "O58": [7.65, 5.52, 4.67], "O59": [10.01, 5.72, 10.44], "O60": [7.64, 3.94, 10.27], "O61": [2.98, 5.41, 11.24], "O62": [4.44, 6.16, 8.07], "O63": [8.8, 0.68, 6.1], "O64": [1.87, 8.01, 0.22], "O65": [6.29, 0.24, 6.39], "O66": [1.07, 8.8, 6.71], "O67": [2.98, 0.01, 3.55], "O68": [2.47, 0.39, 9.62], "O69": [3.12, 4.03, 7.05], "O70": [11.27, 0.98, 0.4], "O71": [0.74, 10.19, 10.8], "O72": [3.01, 9.03, 3.99], "O73": [6.84, 1.36, 8.74], "O74": [4.89, 3.74, 9.03], "O75": [7.73, 10.74, 7.99], "O76": [4.26, 5.01, 4.05], "O77": [1.16, 2.95, 5.82], "O78": [8.34, 5.67, 1.42], "O79": [8.46, 7.83, 3.58], "O80": [10.28, 5.95, 4.47], "O81": [1.17, 4.69, 9.47], "O82": [10.96, 4.36, 7.49], "O83": [5.42, 10.47, 3.91], "O84": [8.8, 7.98, 0.19], "O85": [8.98, 8.61, 8.41], "O86": [11.08, 3.72, 3.33], "O87": [8.7, 2.96, 7.78], "O88": [1.09, 10.15, 2.43], "O89": [2.82, 9.36, 9.46], "Si90": [2.98, 1.28, 2.51], "Si91": [8.6, 2.3, 6.36], "Si92": [3.53, 7.18, 7.22], "Si93": [1.56, 8.88, 10.3], "Si94": [0.46, 10.25, 6.33], "Si95": [6.07, 2.03, 2.23], "Si96": [6.41, 0.03, 7.99], "Si97": [2.75, 6.85, 0.89], "Si98": [9.26, 7.24, 7.6], "Si99": [3.07, 1.34, 10.81], "Si100": [0.71, 7.64, 7.78], "Si101": [1.84, 4.31, 10.87], "Si102": [9.43, 6.55, 0.59], "Si103": [4.55, 4.57, 7.71], "Si104": [8.79, 6.67, 4.64], "Si105": [8.82, 10.08, 9.07], "Si106": [8.27, 9.43, 0.6], "Si107": [2.06, 10.32, 3.7], "Zr108": [9.31, 4.44, 9.1]}}, "gap_in_hse06_ev": 5.85, "gap_in_r2scan_ev": 4.68, "levels": [{"charges": "+1/0", "above_valence_edge_in_hse06_ev": 0.88, "below_conduction_edge_in_hse06_ev": 4.97, "above_valence_edge_in_r2scan_ev": 0.26, "notes_on_hse06": ["Here the spin changes on the atoms beside the Zr, and hardly on the Zr itself."]}, {"charges": "0/−1", "above_valence_edge_in_hse06_ev": 5.46, "below_conduction_edge_in_hse06_ev": 0.4, "above_valence_edge_in_r2scan_ev": 4.56}], "vertical_levels": [{"from_charge": "+1", "to_charge": "0", "above_valence_edge_in_hse06_ev": 3.11, "below_conduction_edge_in_hse06_ev": 2.74}, {"from_charge": "0", "to_charge": "+1", "above_valence_edge_in_hse06_ev": -0.45, "below_conduction_edge_in_hse06_ev": 6.31, "notes_on_hse06": ["Here it lies within the valence band."]}, {"from_charge": "−1", "to_charge": "0", "above_valence_edge_in_hse06_ev": 4.18, "below_conduction_edge_in_hse06_ev": 1.68}], "states_in_hse06": [{"charge": "+1", "unpaired_electrons": 1, "carriers": "on or beside the defect", "lowest_of_the_charges_tried_at_fermi_levels": "below 0.88 eV", "formation_energy_in_r2scan_ev": -0.17, "correction_included_in_hse06_ev": 0.07, "bonds_of_the_added_Zr": "O at 2.04, O at 2.10, O at 2.10, O at 2.14, O at 2.20, O at 2.31, O at 2.64 Å", "atoms_with_most_spin": [{"atom": "O59", "spin": 0.55, "from_the_added_atom_angstrom": 2.1, "bonds": "Si at 1.67, Zr at 2.10 Å"}, {"atom": "O47", "spin": 0.4, "from_the_added_atom_angstrom": 2.1, "bonds": "Si at 1.63, Zr at 2.10 Å"}], "other_minima": [{"uncorrected_energy_over_this_in_hse06_ev": 0.05, "unpaired_electrons": 1}], "unpaired_electrons_tried_in_either_method": [1], "starts": {"HSE06": 3, "r²SCAN": 8}, "largest_force_ev_per_angstrom": 0.021, "relaxed_positions_of_atoms_that_moved_over_0.15_angstrom": {"O26": [1.04, 11.31, 7.49], "O28": [8.67, 6.98, 6.33], "O30": [2.42, 2.91, 10.43], "O37": [-0.03, 2.13, 8.78], "O47": [8.83, 5.84, 8.68], "O48": [2.3, 1.04, 1.01], "O54": [7.0, 9.29, 1.56], "O55": [10.63, 6.56, 1.59], "O58": [7.66, 5.39, 4.51], "O60": [7.76, 3.77, 10.26], "O61": [2.86, 5.5, 11.16], "O66": [1.13, 8.95, 6.87], "O68": [2.38, 0.49, 9.56], "O78": [8.18, 5.7, 1.28], "O79": [8.56, 7.83, 3.86], "O81": [0.95, 4.7, 9.49], "Si98": [9.33, 7.11, 7.79], "Si104": [8.79, 6.52, 4.76], "Zr108": [9.67, 4.03, 9.32]}}, {"charge": "0", "unpaired_electrons": 0, "lowest_of_the_charges_tried_at_fermi_levels": "above 0.88 eV and below 5.46 eV", "formation_energy_in_r2scan_ev": 0.09, "bonds_of_the_added_Zr": "O at 1.96, O at 1.97, O at 2.08, O at 2.11, O at 2.37, O at 2.63 Å", "unpaired_electrons_tried_in_either_method": [0], "starts": {"HSE06": 1, "r²SCAN": 8}, "largest_force_ev_per_angstrom": 0.031}, {"charge": "−1", "unpaired_electrons": 1, "carriers": "on or beside the defect", "lowest_of_the_charges_tried_at_fermi_levels": "above 5.46 eV", "formation_energy_in_r2scan_ev": 4.65, "correction_included_in_hse06_ev": 0.26, "bonds_of_the_added_Zr": "O at 2.02, O at 2.06, O at 2.12, O at 2.25, O at 2.33, O at 2.69 Å", "atoms_with_most_spin": [{"atom": "Zr108", "spin": 0.55}, {"atom": "Hf15", "spin": 0.12, "from_the_added_atom_angstrom": 3.4, "bonds": "O at 1.93, O at 1.98, O at 1.99, O at 2.13, O at 2.29 Å"}], "unpaired_electrons_tried_in_either_method": [1], "starts": {"HSE06": 1, "r²SCAN": 7}, "largest_force_ev_per_angstrom": 0.015, "relaxed_positions_of_atoms_that_moved_over_0.15_angstrom": {"Hf15": [0.95, 3.6, 7.84], "O28": [8.94, 7.66, 5.99], "O30": [2.46, 2.77, 10.8], "O63": [8.68, 0.61, 6.03], "O65": [6.18, 0.46, 6.53], "O73": [6.92, 1.3, 8.93], "O81": [1.36, 4.66, 9.47], "O82": [10.84, 4.45, 7.29], "O86": [10.96, 3.77, 3.24]}}]}